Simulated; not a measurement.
{"series": "Ions by the loss of X from Mo(OH)X2, in the gas", "what_changes": "the ligand X", "about": "These values are gathered from the members' own records, and the series may have further members that aren't given here. A pair of members is compared in the methods that have both. The methods disagree on it if two put it in opposite orders, each by more than any stated margin, and it's otherwise too close to tell if one is within that margin. Signs are counted likewise. A percentage is null where the mean size is within the margin. Agreement between methods doesn't show that they're right.", "quantities": [{"quantity": "the threshold at 0 K of dissociative attachment, with the electron on what is lost, in eV", "methods_and_checks": ["A threshold is the least energy that an electron has to bring for the parts at rest, with no barrier or resonance calculated, and a negative one means that the step gives out energy. Single points in PySCF, in a triple-zeta basis with diffuse functions (quadruple zeta for CCSD(T)), on ωB97X-D3(BJ) structures, with a shared spin–orbit shift and, unless the value is vertical, zero-point energy. A member may never have been made. Each ion has the lowest form that any start reached. Other isomers weren't searched for, and may lie lower. Thresholds of attachment aren't checked against measurements."], "members": [{"member": "e⁻ + MoCp2(OH) → MoCp(OH) + Cp⁻ (X = Cp)", "ωB97M-V": 1.44, "PBE0-D3(BJ)": 1.37, "r²SCAN-D4": 1.4, "B2GP-PLYP-D3(BJ)": 1.57}, {"member": "e⁻ + MoF2(OH) → MoF(OH) + F⁻ (X = F)", "ωB97M-V": 2.18, "PBE0-D3(BJ)": 2.17, "r²SCAN-D4": 2.25, "B2GP-PLYP-D3(BJ)": 2.14, "CCSD(T)": 2.13}, {"member": "e⁻ + MoCl2(OH) → MoCl(OH) + Cl⁻ (X = Cl)", "ωB97M-V": 0.57, "PBE0-D3(BJ)": 0.63, "r²SCAN-D4": 0.66, "B2GP-PLYP-D3(BJ)": 0.68, "CCSD(T)": 0.6}], "agreement": {"margin": 0.05, "all methods": {"on_each_member's_sign": {"agree": 3, "disagree": 0}, "on_each_pair's_order": {"agree": 3, "disagree": 0}}, "PBE0-D3(BJ) against ωB97M-V": {"on_each_member's_sign": {"agree": 3, "disagree": 0}, "on_each_pair's_order": {"agree": 3, "disagree": 0}, "mean_difference": -0.00667, "mean_absolute_difference_as_percent_of_the_mean_size": 3.3, "mean_absolute_difference_in_changes_between_members_as_percent_of_their_mean_size": 8.1}, "r²SCAN-D4 against ωB97M-V": {"on_each_member's_sign": {"agree": 3, "disagree": 0}, "on_each_pair's_order": {"agree": 3, "disagree": 0}, "mean_difference": 0.04, "mean_absolute_difference_as_percent_of_the_mean_size": 4.8, "mean_absolute_difference_in_changes_between_members_as_percent_of_their_mean_size": 8.1}, "B2GP-PLYP-D3(BJ) against ωB97M-V": {"on_each_member's_sign": {"agree": 3, "disagree": 0}, "on_each_pair's_order": {"agree": 3, "disagree": 0}, "mean_difference": 0.0667, "mean_absolute_difference_as_percent_of_the_mean_size": 6.7, "mean_absolute_difference_in_changes_between_members_as_percent_of_their_mean_size": 10.6}, "CCSD(T) against ωB97M-V": {"on_each_member's_sign": {"agree": 2, "disagree": 0}, "on_each_pair's_order": {"agree": 1, "disagree": 0}, "mean_difference": -0.01, "mean_absolute_difference_as_percent_of_the_mean_size": 2.9, "mean_absolute_difference_in_changes_between_members_as_percent_of_their_mean_size": 5.0}}}, {"quantity": "the threshold at 0 K of dissociative ionisation, in eV", "methods_and_checks": ["A threshold is the least energy that an electron has to bring for the parts at rest, with no barrier or resonance calculated, and a negative one means that the step gives out energy. Single points in PySCF, in a triple-zeta basis with diffuse functions (quadruple zeta for CCSD(T)), on ωB97X-D3(BJ) structures, with a shared spin–orbit shift and, unless the value is vertical, zero-point energy. A member may never have been made. Each ion has the lowest form that any start reached. Other isomers weren't searched for, and may lie lower. The check that follows covers only the members that are marked as within it. On 16 measured thresholds of dissociative ionisation (of halomethanes, three hydrides and three carbonyls), ωB97M-V is off by a mean of 0.25 eV (2.1%), which passes the limit of 3% that was set beforehand, as do its trends."], "members": [{"member": "e⁻ + MoCp2(OH) → MoCp(OH)⁺ + Cp + 2 e⁻ (X = Cp)", "ωB97M-V": 9.41, "PBE0-D3(BJ)": 9.17, "r²SCAN-D4": 9.14, "B2GP-PLYP-D3(BJ)": 9.56}, {"member": "e⁻ + MoF2(OH) → MoF(OH)⁺ + F + 2 e⁻ (X = F)", "ωB97M-V": 13.38, "PBE0-D3(BJ)": 13.29, "r²SCAN-D4": 13.36, "B2GP-PLYP-D3(BJ)": 13.29, "CCSD(T)": 13.31}, {"member": "e⁻ + MoCl2(OH) → MoCl(OH)⁺ + Cl + 2 e⁻ (X = Cl)", "ωB97M-V": 12.06, "PBE0-D3(BJ)": 12.04, "r²SCAN-D4": 12.03, "B2GP-PLYP-D3(BJ)": 11.98, "CCSD(T)": 11.98}], "agreement": {"margin": 0.05, "all methods": {"on_each_member's_sign": {"agree": 3, "disagree": 0}, "on_each_pair's_order": {"agree": 3, "disagree": 0}}, "PBE0-D3(BJ) against ωB97M-V": {"on_each_member's_sign": {"agree": 3, "disagree": 0}, "on_each_pair's_order": {"agree": 3, "disagree": 0}, "mean_difference": -0.117, "mean_absolute_difference_as_percent_of_the_mean_size": 1.0, "mean_absolute_difference_in_changes_between_members_as_percent_of_their_mean_size": 5.5}, "r²SCAN-D4 against ωB97M-V": {"on_each_member's_sign": {"agree": 3, "disagree": 0}, "on_each_pair's_order": {"agree": 3, "disagree": 0}, "mean_difference": -0.107, "mean_absolute_difference_as_percent_of_the_mean_size": 0.9, "mean_absolute_difference_in_changes_between_members_as_percent_of_their_mean_size": 6.3}, "B2GP-PLYP-D3(BJ) against ωB97M-V": {"on_each_member's_sign": {"agree": 3, "disagree": 0}, "on_each_pair's_order": {"agree": 3, "disagree": 0}, "mean_difference": -0.00667, "mean_absolute_difference_as_percent_of_the_mean_size": 0.9, "mean_absolute_difference_in_changes_between_members_as_percent_of_their_mean_size": 6.0}, "CCSD(T) against ωB97M-V": {"on_each_member's_sign": {"agree": 2, "disagree": 0}, "on_each_pair's_order": {"agree": 1, "disagree": 0}, "mean_difference": -0.075, "mean_absolute_difference_as_percent_of_the_mean_size": 0.6, "mean_absolute_difference_in_changes_between_members_as_percent_of_their_mean_size": 0.8}}}, {"quantity": "the threshold at 0 K of dissociative attachment, with the electron on what remains, in eV", "methods_and_checks": ["A threshold is the least energy that an electron has to bring for the parts at rest, with no barrier or resonance calculated, and a negative one means that the step gives out energy. Single points in PySCF, in a triple-zeta basis with diffuse functions (quadruple zeta for CCSD(T)), on ωB97X-D3(BJ) structures, with a shared spin–orbit shift and, unless the value is vertical, zero-point energy. A member may never have been made. Each ion has the lowest form that any start reached. Other isomers weren't searched for, and may lie lower. Thresholds of attachment aren't checked against measurements."], "members": [{"member": "e⁻ + MoCp2(OH) → MoCp(OH)⁻ + Cp (X = Cp)", "note": "In the reference determinant of B2GP-PLYP-D3(BJ), MoCp(OH)⁻ is a mixture of spins (⟨S²⟩ is 1.63, against 0.75 for a pure doublet), which makes B2GP-PLYP-D3(BJ) less sure. In B2GP-PLYP-D3(BJ), MoCp(OH)⁻ slid away from the electronic state that it started in.", "ωB97M-V": 2.9, "PBE0-D3(BJ)": 2.91, "r²SCAN-D4": 2.83, "B2GP-PLYP-D3(BJ)": 3.49}, {"member": "e⁻ + MoF2(OH) → MoF(OH)⁻ + F (X = F)", "note": "The methods disagree on the spin of MoF(OH)⁻: the quartet is lower in ωB97M-V, by up to 0.15 eV. The relaxed MoF(OH)⁻ is taken as the sextet in every method.", "ωB97M-V": 4.64, "PBE0-D3(BJ)": 4.44, "r²SCAN-D4": 4.64, "B2GP-PLYP-D3(BJ)": 4.57, "CCSD(T)": 4.47}, {"member": "e⁻ + MoCl2(OH) → MoCl(OH)⁻ + Cl (X = Cl)", "ωB97M-V": 2.72, "PBE0-D3(BJ)": 2.67, "r²SCAN-D4": 2.78, "B2GP-PLYP-D3(BJ)": 2.72, "CCSD(T)": 2.57}], "agreement": {"margin": 0.05, "all methods": {"on_each_member's_sign": {"agree": 3, "disagree": 0}, "on_each_pair's_order": {"agree": 2, "disagree": 0, "too_close_to_tell": 1}}, "PBE0-D3(BJ) against ωB97M-V": {"on_each_member's_sign": {"agree": 3, "disagree": 0}, "on_each_pair's_order": {"agree": 3, "disagree": 0}, "mean_difference": -0.08, "mean_absolute_difference_as_percent_of_the_mean_size": 2.5, "mean_absolute_difference_in_changes_between_members_as_percent_of_their_mean_size": 10.9}, "r²SCAN-D4 against ωB97M-V": {"on_each_member's_sign": {"agree": 3, "disagree": 0}, "on_each_pair's_order": {"agree": 2, "disagree": 0, "too_close_to_tell": 1}, "mean_difference": -0.00333, "mean_absolute_difference_as_percent_of_the_mean_size": 1.3, "mean_absolute_difference_in_changes_between_members_as_percent_of_their_mean_size": 6.8}, "B2GP-PLYP-D3(BJ) against ωB97M-V": {"on_each_member's_sign": {"agree": 3, "disagree": 0}, "on_each_pair's_order": {"agree": 3, "disagree": 0}, "mean_difference": 0.173, "mean_absolute_difference_as_percent_of_the_mean_size": 6.4, "mean_absolute_difference_in_changes_between_members_as_percent_of_their_mean_size": 34.4}, "CCSD(T) against ωB97M-V": {"on_each_member's_sign": {"agree": 2, "disagree": 0}, "on_each_pair's_order": {"agree": 1, "disagree": 0}, "mean_difference": -0.16, "mean_absolute_difference_as_percent_of_the_mean_size": 4.3, "mean_absolute_difference_in_changes_between_members_as_percent_of_their_mean_size": 1.0}}}]}